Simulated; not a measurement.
{"formula": "MgZrIrAl", "space_group": "F-43m", "property": "dielectric response", "method": {"name": "r²SCAN perturbation theory, at 0 K", "program": "dft"}, "notes": ["In our tests on crystals that have gaps under 1.5 eV and no Pb or Bi, the electronic permittivity was up to 40% off.", "The indices and the reflectance, at normal incidence, hold well below the gap and above the vibrations, and the polarisability is by Clausius and Mossotti's relation.", "The listed frequencies are harmonic, at Γ and transverse, with each degenerate set given once. Stability away from Γ wasn't calculated.", "The static permittivity is for a cell that keeps its shape, so it leaves out any part from a piezoelectric strain.", "The values leave out spin–orbit coupling.", "The remaining notes are on the crystal's structure and ground state.", "In an intermetallic compound, boride, carbide or silicide of a transition metal, the gap in r²SCAN can be too wide as well as too narrow."], "caution": "Some of these results are doubtful; see the notes after them.", "values": {"static_permittivity": 35.5, "electronic_permittivity": 17.5, "ionic_permittivity": 18.1, "refractive_index": 4.18, "principal_refractive_indices": [4.181, 4.181, 4.181], "birefringence": 0.0, "reflectance_below_the_gap": 0.377, "electronic_polarisability_Å3_per_formula_unit": 13.4, "static_permittivity_tensor": [[35.5, 0, 0], [0, 35.5, 0], [0, 0, 35.5]], "electronic_permittivity_tensor": [[17.5, 0, 0], [0, 17.5, 0], [0, 0, 17.5]], "born_charges_e": [{"site": "Mg", "mean": 2.34}, {"site": "Zr", "mean": 2.08}, {"site": "Ir", "mean": -6.14}, {"site": "Al", "mean": 1.72}], "infrared_active_frequencies_cm-1": [150, 252, 338], "permittivity_that_each_adds": [17.5, 0.42, 0.09], "other_optical_frequencies_cm-1": [], "highest_polar_longitudinal_frequency_cm-1": 339}, "structure": {"cell": {"a": 6.422}, "sites": [["Mg", "4a", 0, 0, 0], ["Zr", "4c", 0.25, 0.25, 0.25], ["Ir", "4b", 0.5, 0.5, 0.5], ["Al", "4d", 0.75, 0.75, 0.75]], "relaxed_in": "r²SCAN", "starting_structure": "a calculated one from the Open Quantum Materials Database"}, "ground_state": {"method": "r²SCAN", "program": "dft", "energy_above_hull_meV_per_atom": 53, "magnetic_order": "none"}, "notes_on_the_results": {"notes": ["The k-mesh may be coarse for the vibrations. It wasn't refined further, since a small error in their forces would change the static permittivity by under 4%.", "Of the 18.1 that the ions add to the mean permittivity, 17.5 comes from the vibration at 150 cm⁻¹ (kinetic energy 41% Ir, 26% Zr, 21% Mg and 12% Al). The polar vibrations' mean frequency, weighted by what each adds and taken over inverse squares, is 151 cm⁻¹.", "The lowest optical vibration's kinetic energy is 41% Ir, 26% Zr, 21% Mg and 12% Al, and the highest one's 66% Mg and 25% Al."], "on_the_method": {"known_error": "In our tests against measurements, in r²SCAN, electronic permittivities over 5, in transition metals' compounds, were typically 16% too high (12 crystals), and static ones from 20 to 40 were 16% off (20, mostly measured at room temperature)."}}, "run_times": {"this_property": ["r²SCAN DFPT Γ-point phonons, permittivity and Born charges with their ground state (4 atoms, 6×6×6 k-mesh, further k-points of its own for the field's response): 13 s on 4 vCPUs (AMD EPYC)."]}}